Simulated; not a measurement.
{"series": "β-Hydride elimination from NEtMe in Hf(NEtMe)Z3, in the gas", "what_changes": "the ligand Z, which stays", "about": "These values are gathered from the members' own records, and the series may have further members that aren't given here. A pair of members is compared in the methods that have both. The methods disagree on it if two put it in opposite orders, each by more than any stated margin, and it's otherwise too close to tell if one is within that margin. Signs are counted likewise. A percentage is null where the mean size is within the margin. Agreement between methods doesn't show that they're right.", "quantities": [{"quantity": "the reaction's enthalpy at 298 K, in kJ/mol", "methods_and_checks": ["Single points, in Gaussian bases, on PBE0-D3(BJ) structures, with shared vibrational and spin–orbit terms. CCSD(T) is in a triple-zeta basis, with MP2's correction to quadruple zeta. A member may never have been made. The check that follows covers only the members that are marked as within it. On 16 measured enthalpies of reductive elimination (of H2, CH4, SiH4 or a halogen, mostly from groups 13 and 14), ωB97M-V is off by a mean of 11 kJ/mol (3.7%), and passes the marks that were set beforehand."], "members": [{"member": "HfCl3(NEtMe) (Z = Cl)", "ωB97M-V": 207.7, "PBE0-D3(BJ)": 219.0, "r²SCAN-D4": 215.4, "ωB97M(2)": 218.1, "CCSD(T)": 217.1}, {"member": "Hf(NMe2)3(NEtMe) (Z = NMe2, dimethylamido)", "ωB97M-V": 170.8, "PBE0-D3(BJ)": 178.8, "r²SCAN-D4": 172.5, "ωB97M(2)": 175.3, "CCSD(T)": 175.7}, {"member": "Hf(NEtMe)4 (Z = NEtMe, ethylmethylamido)", "ωB97M-V": 164.9, "PBE0-D3(BJ)": 172.9, "r²SCAN-D4": 165.5, "ωB97M(2)": 169.1}, {"member": "Hf(NEtMe)(OMe)3 (Z = OMe, methoxo)", "ωB97M-V": 164.3, "PBE0-D3(BJ)": 173.2, "r²SCAN-D4": 169.4, "ωB97M(2)": 169.3, "CCSD(T)": 170.5}], "agreement": {"margin": 4.0, "all methods": {"on_each_member's_sign": {"agree": 4, "disagree": 0}, "on_each_pair's_order": {"agree": 4, "disagree": 0, "too_close_to_tell": 2}}, "PBE0-D3(BJ) against ωB97M-V": {"on_each_member's_sign": {"agree": 4, "disagree": 0}, "on_each_pair's_order": {"agree": 5, "disagree": 0, "too_close_to_tell": 1}, "mean_difference": 9.05, "mean_absolute_difference_as_percent_of_the_mean_size": 5.1, "mean_absolute_difference_in_changes_between_members_as_percent_of_their_mean_size": 7.9}, "r²SCAN-D4 against ωB97M-V": {"on_each_member's_sign": {"agree": 4, "disagree": 0}, "on_each_pair's_order": {"agree": 4, "disagree": 0, "too_close_to_tell": 2}, "mean_difference": 3.77, "mean_absolute_difference_as_percent_of_the_mean_size": 2.1, "mean_absolute_difference_in_changes_between_members_as_percent_of_their_mean_size": 18.1}, "ωB97M(2) against ωB97M-V": {"on_each_member's_sign": {"agree": 4, "disagree": 0}, "on_each_pair's_order": {"agree": 5, "disagree": 0, "too_close_to_tell": 1}, "mean_difference": 6.02, "mean_absolute_difference_as_percent_of_the_mean_size": 3.4, "mean_absolute_difference_in_changes_between_members_as_percent_of_their_mean_size": 14.0}, "CCSD(T) against ωB97M-V": {"on_each_member's_sign": {"agree": 3, "disagree": 0}, "on_each_pair's_order": {"agree": 3, "disagree": 0}, "mean_difference": 6.83, "mean_absolute_difference_as_percent_of_the_mean_size": 3.8, "mean_absolute_difference_in_changes_between_members_as_percent_of_their_mean_size": 10.4}}}, {"quantity": "the saddle point's enthalpy over the separate reactants at 298 K, in kJ/mol", "methods_and_checks": ["Single points, in Gaussian bases, on PBE0-D3(BJ) structures, with shared vibrational and spin–orbit terms. CCSD(T) is in a triple-zeta basis, with MP2's correction to quadruple zeta. A member may never have been made. The check that follows covers only the members that are marked as within it. A check on 9 measured activation energies (of β-hydride elimination from alkyls of B, Al and Ga, and of the decay of SiH4, Si2H6 and GeH4) missed its marks, as only 5 gave a saddle in PBE0. With ωB97M-V added for such saddles, 9 of the same cases give one, and ωB97M-V is off by a mean of 10 kJ/mol (6.3%), and most on Si2H6, whose saddle lies under its products. Its changes between like molecules are 83% off, and too few are clear for a verdict."], "members": [{"member": "HfCl3(NEtMe) (Z = Cl)", "note": "In enthalpy the saddle lies below the separate products, so parting those takes more than this barrier.", "ωB97M-V": 170.9, "PBE0-D3(BJ)": 178.1, "r²SCAN-D4": 173.1, "ωB97M(2)": 176.0, "CCSD(T)": 178.6}, {"member": "Hf(NMe2)3(NEtMe) (Z = NMe2, dimethylamido)", "note": "In enthalpy the saddle lies below the separate products, so parting those takes more than this barrier.", "ωB97M-V": 157.2, "PBE0-D3(BJ)": 167.3, "r²SCAN-D4": 159.2, "ωB97M(2)": 160.9, "CCSD(T)": 163.3}, {"member": "Hf(NEtMe)4 (Z = NEtMe, ethylmethylamido)", "note": "In enthalpy the saddle lies below the separate products, so parting those takes more than this barrier.", "ωB97M-V": 160.2, "PBE0-D3(BJ)": 168.2, "r²SCAN-D4": 160.2, "ωB97M(2)": 163.0}, {"member": "Hf(NEtMe)(OMe)3 (Z = OMe, methoxo)", "note": "In enthalpy the saddle lies below the separate products, so parting those takes more than this barrier.", "ωB97M-V": 162.0, "PBE0-D3(BJ)": 167.7, "r²SCAN-D4": 156.8, "ωB97M(2)": 164.8, "CCSD(T)": 167.6}], "agreement": {"margin": 4.0, "all methods": {"on_each_member's_sign": {"agree": 4, "disagree": 0}, "on_each_pair's_order": {"agree": 3, "disagree": 0, "too_close_to_tell": 3}}, "PBE0-D3(BJ) against ωB97M-V": {"on_each_member's_sign": {"agree": 4, "disagree": 0}, "on_each_pair's_order": {"agree": 3, "disagree": 0, "too_close_to_tell": 3}, "mean_difference": 7.75, "mean_absolute_difference_as_percent_of_the_mean_size": 4.8, "mean_absolute_difference_in_changes_between_members_as_percent_of_their_mean_size": 32.6}, "r²SCAN-D4 against ωB97M-V": {"on_each_member's_sign": {"agree": 4, "disagree": 0}, "on_each_pair's_order": {"agree": 3, "disagree": 0, "too_close_to_tell": 3}, "mean_difference": -0.25, "mean_absolute_difference_as_percent_of_the_mean_size": 1.4, "mean_absolute_difference_in_changes_between_members_as_percent_of_their_mean_size": 56.4}, "ωB97M(2) against ωB97M-V": {"on_each_member's_sign": {"agree": 4, "disagree": 0}, "on_each_pair's_order": {"agree": 3, "disagree": 0, "too_close_to_tell": 3}, "mean_difference": 3.6, "mean_absolute_difference_as_percent_of_the_mean_size": 2.2, "mean_absolute_difference_in_changes_between_members_as_percent_of_their_mean_size": 18.2}, "CCSD(T) against ωB97M-V": {"on_each_member's_sign": {"agree": 3, "disagree": 0}, "on_each_pair's_order": {"agree": 3, "disagree": 0}, "mean_difference": 6.47, "mean_absolute_difference_as_percent_of_the_mean_size": 4.0, "mean_absolute_difference_in_changes_between_members_as_percent_of_their_mean_size": 15.3}}}]}